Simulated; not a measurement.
{"formula": "Ca4SbAsO", "space_group": "I4mm", "property": "relaxed structure and formation energy", "method": {"name": "r²SCAN", "program": "dft", "known_error": "On compounds other than oxides and halides in our tests, it missed measured formation enthalpies by 0.06 eV per atom and volumes by 1.6% on average. Its competing phases and elements may have used any of our builds. Put on one zero, their energies agreed within 0.13 meV per atom in nine of ten, but about one magnetic run in fifty ended in another state."}, "notes": ["A learned potential took the relaxation's first steps, and DFT finished it. No distortion of lower symmetry was looked for, except any that an order of spins or orbitals brings, so the crystal may be unstable against one.", "The values with spin–orbit coupling rest on a further run, with no atom moved. All the others leave it out.", "The hull is built from a list of measured and predicted phases of these elements, in the same method. Most of those were relaxed by a learned potential and then loosely by DFT, which in a few left the potential's cell as it was.", "A label such as Ca1 counts that element's sites, in the structure's order.", "Our list of phases has no other structure of this formula, so none was compared.", "The gap in r²SCAN is typically 20 to 30% too narrow, by our tests.", "With spin–orbit coupling a gap in r²SCAN is usually too narrow, so it needn't be nearer the real one than the gap without."], "structure": {"cell": {"a": 4.594, "c": 16.121}, "sites": [["Ca", "2a", 0, 0, 0], ["Ca", "2a", 0, 0, 0.3458], ["Ca", "4b", 0, 0.5, 0.1581], ["Sb", "2a", 0, 0, 0.8026], ["As", "2a", 0, 0, 0.5286], ["O", "2a", 0, 0, 0.1462]], "relaxed_in": "r²SCAN", "before_relaxation": {"source": "a calculated one, made by putting other elements into a structure from the Materials Project or the Crystallography Open Database and relaxing it with the learned potential PET-OMat", "space_group": "I4mm", "cell": {"a": 4.616, "c": 16.264}, "sites": [["Ca", "2a", 0, 0, 0], ["Ca", "2a", 0, 0, 0.3472], ["Ca", "4b", 0, 0.5, 0.1585], ["Sb", "2a", 0, 0, 0.8029], ["As", "2a", 0, 0, 0.5289], ["O", "2a", 0, 0, 0.1456]]}}, "values": {"formation_energy_eV_per_atom": -1.906, "energy_above_hull_meV_per_atom": 1, "cohesive_energy_eV_per_atom": 4.28, "band_gap_eV": 1.5, "gap_is_direct": false, "least_direct_gap_eV": 1.7, "density_g_per_cm3": 3.64, "volume_Å3_per_atom": 24.3, "magnetic_order": "none", "formation_energy_with_spin_orbit_eV_per_atom": -1.906, "band_gap_with_spin_orbit_eV": 1.37, "least_direct_gap_with_spin_orbit_eV": 1.56, "dimensions_of_bonding": 3, "is_polar": true, "nearest_neighbours_Å": {"Ca–O": 2.3, "Ca–As": 2.95, "Ca–Sb": 3.18}, "neighbours": {"Ca1": "1 O at 2.36 Å, 1 Sb at 3.18 Å and 4 As at 3.28 Å", "Ca2": "1 As at 2.95 Å, 1 O at 3.22 Å and 4 Sb at 3.32 Å", "Ca3": "2 O at 2.30 Å (170° apart), 2 As at 3.10 Å, 4 Ca at 3.25 Å and 2 Sb at 3.27 Å", "Sb": "9 Ca (1 at 3.18, 4 at 3.27 and 4 at 3.32 Å)", "As": "9 Ca (1 at 2.95, 4 at 3.10 and 4 at 3.28 Å)", "O": "6 Ca (4 at 2.30, 1 at 2.36 and 1 at 3.22 Å) [OCa₅ square pyramid]"}, "lowest_mixture_of_other_formulas": [{"formula": "Ca4As2O", "space_group": "I4/mmm", "share_of_atoms": 0.5, "formation_energy_eV_per_atom": -1.953, "structure_is_from": "the Materials Project"}, {"formula": "Ca4Sb2O", "space_group": "I4/mmm", "share_of_atoms": 0.5, "formation_energy_eV_per_atom": -1.861, "structure_is_from": "the Materials Project"}], "energy_above_that_mixture_meV_per_atom": 1}, "notes_on_the_results": {"notes": ["Through its 4 As and 1 O, Ca1 shares faces with 4 Ca, edges with 4 Ca, and corners with 17 Ca (Ca–As/O–Ca 82 to 180°). Through its 1 As and 1 O, Ca2 shares corners with 13 Ca (Ca–O/As–Ca 82 to 180°). Through its 2 As and 2 O, Ca3 shares faces with 2 Ca, edges with 4 Ca, and corners with 12 Ca (Ca–O/As–Ca 85 to 170°). That count leaves out Sb.", "The formation energy is relative to fcc Ca, rhombohedral Sb, black As (not its usual form) and O₂ molecules.", "No moments survive from a start with parallel spins.", "The band gap is indirect, from Γ to the zone-boundary point k = (0, 0, 1). The least direct gap lies at the zone-boundary point k = (0, 0, 1). Here k is in the reciprocal axes of the conventional cell."]}, "run_times": {"relaxation_and_ground_state": ["r²SCAN single point, 3 runs (7 atoms): from 6 s (36 k-points) to 9 s (243 k-points) on 4 vCPUs (AMD EPYC), summing to 24 s.", "r²SCAN relaxation (7 atoms, 75 k-points, 5 steps): 9 s on 4 vCPUs (AMD EPYC).", "r²SCAN single point with band energies, 6 runs (7 atoms, 75 k-points): from 5 s (bands at 6 k-points) to 10 s (bands at 55 k-points) on 4 vCPUs (AMD EPYC), summing to 42 s.", "r²SCAN+SOC single point with band energies (7 atoms, 36 k-points, bands at 8 k-points): 15 s on 4 vCPUs (AMD EPYC).", "r²SCAN+SOC single point with band energies (7 atoms, 36 k-points, with a search for the band edges over many further k-points): 12 s on 16 vCPUs (AMD EPYC).", "Together these used 9.2 vCPU-minutes."]}}